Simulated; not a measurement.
{"formula": "Tl2NpCl6", "space_group": "P2_1/c", "property": "Bader charges", "method": {"name": "r²SCAN+U (U = 1 eV on Np), with Bader's analysis of the density", "program": "our DFT code", "known_error": "In our tests on over 100 crystals, our DFT code's and VASP's mean charges of an element differed by 0.01 e in the median, and by about 0.3 e at most, in perchlorates, where our DFT code's match a calculation with all the electrons."}, "notes": ["A Bader charge is not an oxidation state: in a salt it's usually smaller, and in an alloy it also counts how the atoms share the space.", "Our own script averages the atoms' charges, and gives any maximum of the density on a bond between two like atoms of a non-metal or metalloid to those atoms.", "The values leave out spin–orbit coupling.", "The remaining notes are on the crystal's structure and ground state.", "The ground state's moments on neptunium are the spins alone, without the orbital moments that spin–orbit coupling brings. The real moments on neptunium, and their order, may be quite different, or they may vanish.", "With spin–orbit coupling a gap in r²SCAN+U is usually too narrow, so it needn't be nearer the real one than the gap without.", "r²SCAN+U can choose the wrong magnetic order, or give one to a crystal that really has none."], "caution": "The crystal's structure or ground state is in some doubt; see the notes after the results.", "values": {"mean_charges_e": {"Tl": 0.79, "Np": 2.34, "Cl": -0.65}, "mean_basin_volumes_Å3": {"Tl": 32.3, "Np": 18.1, "Cl": 33.8}}, "structure": {"cell": {"a": 7.154, "b": 8.202, "c": 12.021, "beta": 123.49}, "sites": [["Tl", "4e", 0.2761, 0.087, 0.7455], ["Np", "2a", 0, 0, 0], ["Cl", "4e", 0.1533, 0.0314, 0.2525], ["Cl", "4e", 0.2207, 0.7263, 0.0501], ["Cl", "4e", 0.3465, 0.1646, 0.0399]], "relaxed_in": "r²SCAN+U (U = 1 eV on Np)", "starting_structure": "a calculated one from the Alexandria database"}, "ground_state": {"method": "r²SCAN+U", "program": "our DFT code", "energy_above_hull_meV_per_atom": 0, "magnetic_order": "ferromagnetic", "kind_of_order_is_decided_in_this_method": false}, "notes_on_the_results": {"notes": ["The basins leave out 3% of the cell, where the density is under 0.001 electrons per bohr³.", "The remaining notes are on the crystal's structure and ground state.", "The magnetic order is undecided, since the lowest states are too close to rank with confidence. The spins lie 7.2 Å or more apart and hardly couple, so they would be paramagnetic at all but the lowest temperatures.", "The gap depends on the order: in r²SCAN+U and on the same k-points, another state, with opposed spins and no net moment, has a gap that is 0.08 eV wider."]}, "run_times": {"this_property": ["Our DFT code, r²SCAN+U single point with Bader charges (18 atoms, 72 k-points, spin-polarised): 72 s on 16 vCPUs (Intel Xeon)."]}}